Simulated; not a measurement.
{"formula": "Ca6Sn2O", "space_group": "P-3m1", "property": "band gap under pressure", "method": {"name": "r²SCAN, from cells of slightly less and more volume with the shape and atoms relaxed, at 0 K", "program": "dft", "known_error": "In our tests of r²SCAN on nine mostly stiff crystals without moments, the gap's dE/d ln V was on average 1.0 eV from the measured one and its dE/dP 7 meV per GPa, though a soft crystal's error per GPa can be many times that."}, "notes": ["The slopes leave out spin–orbit coupling, which can change them."], "caution": "Some of these results are doubtful; see the notes after them.", "structure": {"cell": {"a": 6.937, "c": 5.695}, "sites": [["Ca", "6i", 0.1631, 0.8369, 0.2417], ["Sn", "2d", "1/3", "2/3", 0.7507], ["O", "1a", 0, 0, 0]], "relaxed_in": "r²SCAN", "starting_structure": "a calculated one from the Alexandria database"}, "values": {"gap_slope_with_pressure_meV_per_GPa": -14.3, "gap_slope_with_log_volume_eV": 0.59, "least_direct_gap_slope_with_log_volume_eV": 0.51, "hydrostatic_bulk_modulus_GPa": 41.3}, "ground_state": {"method": "r²SCAN", "program": "dft", "energy_above_hull_meV_per_atom": 62, "band_gap_eV": 0.17, "band_gap_with_spin_orbit_eV": 0.17, "magnetic_order": "none"}, "notes_on_the_results": {"notes": ["With 1% less and more volume (steps of 0.01 in ln V), and the shape and atoms relaxed, the pressure changes by +0.42 and −0.40 GPa, which is a bulk modulus of 41.3 GPa. Each 1% of volume changes a by 0.33% and c by 0.34%.", "The r²SCAN gap changes by −6 meV when squeezed and by +6 meV when stretched, so dE/d ln V is 0.59 eV and dE/dP is −14.3 meV per GPa.", "The least direct gap changes by −5 meV when squeezed and by +5 meV when stretched, so its dE/d ln V is 0.51 eV and its dE/dP is −12.4 meV per GPa.", "A slope of under 1 eV in the volume is within the method's error, so even its sign is unsure.", "The remaining notes are on the crystal's structure and ground state.", "Another structure of this formula, one from Alexandria in space group Fm-3m, lies 32 meV per atom below the crystal.", "In r²SCAN, a gap as narrow as this crystal's is often half the real one, or less."]}, "run_times": {"this_property": ["r²SCAN relaxation in a fixed cell, 5 runs (9 atoms, 189 k-points): from 6 s (1 step) to 11 s (2 steps) on 16 vCPUs (Intel Xeon), summing to 41 s.", "r²SCAN single point with band energies, 3 runs (9 atoms, 150 k-points, bands at 72 k-points): 14 s each on 4 vCPUs (Intel Xeon), summing to 42 s.", "Together these used 14 vCPU-minutes."]}}